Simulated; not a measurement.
{"formula": "LiZnNbO4", "space_group": "P4_322", "property": "the electronic and static permittivities, Born charges and optical vibrations at Γ", "method": {"name": "the dielectric response, starting from the crystal as relaxed in r²SCAN+D4", "program": "our DFT code", "run_in": "r²SCAN+D4", "as_run": ["Our DFT code calculated the response to a field by perturbation theory in r²SCAN, and the vibrations at Γ from displacements in r²SCAN+D4, for the relaxed crystal."], "by_quantity": ["birefringence: r²SCAN, of the electrons alone, at long wavelengths; in size", "electronic permittivity: r²SCAN", "refractive index: r²SCAN, of the electrons alone, at long wavelengths"], "in_general": "Perturbation theory gives the electronic permittivity and, except in most magnets, the Born charges. Where it can't take the ground state's functional, another stands in. Harmonic vibrations give the ions' part. Against measurements, r²SCAN's electronic permittivity was typically 5% off (HSE06's 2%), at worst 31% high or 66% low, and the top frequency 3%. Across 120 crystals, r²SCAN's static permittivity was typically 4% off below 20, and 21% above. Our DFT code gives the electrons' response and force constants. A repeat uses VASP. Our own scripts take slopes where runs give only forces or Berry phases, impose symmetry and sum rules, find the modes, and apply Gonze and Lee's formulas."}, "notes": ["Our DFT code calculated the response to a field by perturbation theory in r²SCAN, and the vibrations at Γ from displacements in r²SCAN+D4, for the relaxed crystal."], "structure": {"cell": {"a": 6.059, "c": 8.328}, "sites": [["Li", "4a", 0, 0.2147, 0], ["Zn", "4c", 0.2588, 0.2588, 0.625], ["Nb", "4b", 0.5, 0.2124, 0], ["O", "8d", 0.0159, 0.2624, 0.2524], ["O", "8d", 0.2654, 0.4812, 0.0154]], "relaxed_in": "r²SCAN+D4", "starting_structure": "a measured one from the Crystallography Open Database"}, "values": {"electronic_permittivity": "4.22 (in r²SCAN)", "static_permittivity": 16.0, "refractive_index": "2.055 (in r²SCAN)", "birefringence": "0.044 (in r²SCAN)", "lowest_optical_vibration_at_Γ_in_cm⁻¹": 90, "highest_vibration_at_Γ_without_the_longitudinal_shift_in_cm⁻¹": 814, "highest_vibration_at_Γ_with_the_longitudinal_shift_in_cm⁻¹": 839}, "notes_on_the_results": {"notes": ["Electronic permittivity ε∞, with the ions held: 4.16 in the plane of a and b and 4.34 along c, with a mean of 4.22. Well below the gap and above the vibrations, the mean gives a refractive index of 2.055, and the birefringence is 0.044, with the higher index for a field along c.", "Born charges in e, as means over directions: Li +1.07 (principal values +0.82, +0.89 and +1.50), Zn +2.43 (principal values +2.17, +2.42 and +2.70), Nb +5.64 (principal values +4.87, +5.52 and +6.52), O1 −2.15 (principal values −3.63, −1.57 and −1.27), O2 −2.42 (principal values −3.51, −2.48 and −1.26).", "Static permittivity, with the ions free and the cell held: 14.2 in the plane of a and b and 19.6 along c, with a mean of 16.0. Of the 11.8 that the ions add to the mean, 1.39 comes from the vibration at 233 cm⁻¹ (kinetic energy 47% O, 25% Zn and 21% Nb), 1.38 from that at 197 cm⁻¹ (63% O and 34% Zn) and 1.19 from that at 334 cm⁻¹ (60% O, 17% Zn, 13% Nb and 10% Li). The lowest vibration that adds 0.1 or more is at 90 cm⁻¹ (61% Nb, 19% O and 10% Zn), and adds 0.15. The polar vibrations' mean frequency, weighted by what each adds and taken over inverse squares, is 226 cm⁻¹.", "Optical vibrations at Γ, without the longitudinal shift, run from 90 to 814 cm⁻¹, and number 81. The lowest one's kinetic energy is 61% Nb, 19% O and 10% Zn, and the highest one's 95% O. With the field that a long polar wave brings, the highest frequency in any direction is 839 cm⁻¹, and that vibration's kinetic energy is 86% O."]}, "run_times": {"this_calculation": ["Our DFT code, r²SCAN+D4 finite-difference Γ-point phonons with their ground state (28 atoms, 36 k-points): 3.1 min on 16 vCPUs (Intel Xeon).", "Our DFT code, r²SCAN DFPT permittivity and Born charges with their ground state (28 atoms, 36 k-points, further k-points of its own for the field's response): 11 s on 16 vCPUs (AMD EPYC).", "Together these used 53 vCPU-minutes."]}}